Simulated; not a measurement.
{"formula": "MnGa2Se4", "space_group": "I-4", "property": "electric field gradients and quadrupole couplings", "method": {"name": "r²SCAN", "program": "dft", "known_error": "In our tests on 74 crystals, none a known magnet or with a U, 83 quadrupole couplings lay typically 10% from the measured ones, but small ones can be far off, and in four salts with nearly degenerate d orbitals Fe's Mössbauer splittings were mostly 1.6 to 3 times too large."}, "notes": ["The gradients are for atoms at rest. Vzz is the tensor's principal value of largest size. A coupling is the size of eQVzz/h, for the isotope's tabulated quadrupole moment Q (Stone, IAEA, INDC(NDS)-0833, 2021). A site's number counts its element's sites in the structure's order.", "The gradients are those of the magnetic state, whose order, uneven filling of the orbitals or slight distortion can give a site a gradient or an asymmetry that the structure's symmetry forbids. Where it makes a site's atoms differ, the largest is given. An NQR line leaves out the hyperfine field of that order, which would split it.", "The remaining notes are on the crystal's structure and ground state.", "r²SCAN can choose the wrong magnetic order, or give one to a crystal that really has none."], "caution": "The crystal's structure or ground state is in some doubt; see the notes after the results.", "values": {"sites": {"Mn": {"Vzz_1e21_V_per_m2": 1.35, "asymmetry": 0.01, "isotope": "55Mn", "quadrupole_coupling_size_MHz": 10.8, "highest_NQR_line_MHz": 3.24}, "Ga1": {"Vzz_1e21_V_per_m2": -0.27, "asymmetry": 0.1, "Vzz_axis": "along c", "isotope": "69Ga", "quadrupole_coupling_size_MHz": 1.11, "highest_NQR_line_MHz": 0.555}, "Ga2": {"Vzz_1e21_V_per_m2": 0.55, "asymmetry": 0.0, "Vzz_axis": "along c", "isotope": "69Ga", "quadrupole_coupling_size_MHz": 2.28, "highest_NQR_line_MHz": 1.14}, "Se": {"Vzz_1e21_V_per_m2": -21.1, "asymmetry": 0.7}}}, "structure": {"cell": {"a": 5.701, "c": 10.848}, "sites": [["Mn", "2a", 0, 0, 0], ["Ga", "2b", 0, 0, 0.5], ["Ga", "2c", 0, 0.5, 0.25], ["Se", "8g", 0.2346, 0.2466, 0.6335]], "relaxed_in": "r²SCAN", "starting_structure": "a measured one from the Crystallography Open Database"}, "ground_state": {"method": "r²SCAN", "program": "dft", "energy_above_hull_meV_per_atom": 0, "magnetic_order": "antiferromagnetic"}, "notes_on_the_results": {"notes": ["By Löwdin's projections, Ga1's p orbital along the axis of Vzz holds 0.56 electrons, and the two across it 0.58 each on average; Ga2's p orbital along the axis of Vzz holds 0.59 electrons, and the two across it 0.58 each on average. These counts move charge from anions to cations, so they compare only between sites with like neighbours, and to about 0.03 electron. So small an imbalance says little about the gradient.", "The remaining notes are on the crystal's structure and ground state.", "Without a U, the gap in r²SCAN of a compound with moments on an open d shell can be several times too narrow."]}, "run_times": {"this_property": ["r²SCAN single point with electric field gradients (14 atoms, 128 k-points, spin-polarised): 44 s on 16 vCPUs (AMD EPYC).", "r²SCAN single point (14 atoms, 128 k-points, spin-polarised): 65 s on 16 vCPUs (AMD EPYC).", "Together these used 29 vCPU-minutes."]}}